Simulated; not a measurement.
{"formula": "La2MgTiO6", "space_group": "P2_1/c", "property": "the electronic and static permittivities, Born charges and optical vibrations at Γ", "method": {"name": "the dielectric response, starting from the crystal as relaxed in RPBE", "program": "our DFT code", "run_in": "RPBE", "as_run": ["Our DFT code calculated the response to a field and the vibrations at Γ by perturbation theory in RPBE, for the relaxed crystal."], "by_quantity": ["birefringence: RPBE, of the electrons alone, at long wavelengths; in size", "refractive index: RPBE, of the electrons alone, at long wavelengths"], "in_general": "Perturbation theory gives the electronic permittivity and, except in most magnets, the Born charges. Where it can't take the ground state's functional, another stands in. Harmonic vibrations give the ions' part. Against measurements, r²SCAN's electronic permittivity was typically 5% off (HSE06's 2%), at worst 31% high or 66% low, and the top frequency 3%. Across 120 crystals, r²SCAN's static permittivity was typically 4% off below 20, and 21% above. Our DFT code gives the electrons' response and force constants. A repeat uses VASP. Our own scripts take slopes where runs give only forces or Berry phases, impose symmetry and sum rules, find the modes, and apply Gonze and Lee's formulas."}, "notes": ["Our DFT code calculated the response to a field and the vibrations at Γ by perturbation theory in RPBE, for the relaxed crystal."], "structure": {"cell": {"a": 5.625, "b": 5.721, "c": 9.77, "beta": 125.05}, "sites": [["La", "4e", 0.2584, 0.0413, 0.7493], ["Mg", "2a", 0, 0, 0], ["Ti", "2d", 0.5, 0, 0.5], ["O", "4e", 0.1731, 0.0246, 0.2585], ["O", "4e", 0.2624, 0.701, 0.0438], ["O", "4e", 0.3464, 0.2172, 0.047]], "relaxed_in": "RPBE", "starting_structure": "a measured one from the Crystallography Open Database"}, "values": {"electronic_permittivity": 5.14, "static_permittivity": 41.3, "refractive_index": 2.267, "birefringence": 0.038, "lowest_optical_vibration_at_Γ_in_cm⁻¹": 80, "highest_vibration_at_Γ_without_the_longitudinal_shift_in_cm⁻¹": 647, "highest_vibration_at_Γ_with_the_longitudinal_shift_in_cm⁻¹": 647}, "notes_on_the_results": {"notes": ["Electronic permittivity ε∞, with the ions held: 5.12 along b, and from 5.06 to 5.23 in the plane of a and c, with a mean of 5.14. Well below the gap and above the vibrations, the mean gives a refractive index of 2.267, and the birefringence is 0.038.", "Born charges in e, as means over directions: La +4.27, Mg +2.49, Ti +5.11, O1 −2.71 (principal values −3.49, −2.66 and −1.98), O2 −2.67 (principal values −3.38, −2.36 and −2.27), O3 −2.70 (principal values −3.63, −2.37 and −2.10).", "Static permittivity, with the ions free and the cell held: 40.8 along b, and from 40.2 to 42.8 in the plane of a and c, with a mean of 41.3. Of the 36.1 that the ions add to the mean, 7.81 comes from the vibration at 147 cm⁻¹ (kinetic energy 51% O, 34% La and 10% Ti), 7.72 from that at 136 cm⁻¹ (59% O and 29% La) and 7.50 from that at 149 cm⁻¹ (54% O, 32% La and 10% Ti). The lowest vibration that adds 0.1 or more is at 84 cm⁻¹ (86% La and 10% Ti), and adds 1.06. The polar vibrations' mean frequency, weighted by what each adds and taken over inverse squares, is 159 cm⁻¹.", "Optical vibrations at Γ, without the longitudinal shift, run from 80 to 647 cm⁻¹, and number 57. The lowest one's kinetic energy is 93% La, and the highest one's 100% O. With the field that a long polar wave brings, the polar vibrations reach 623 cm⁻¹ at most, so the highest frequency is still the 647 of one that isn't polar."]}, "run_times": {"this_calculation": ["Our DFT code, RPBE DFPT Γ-point phonons, permittivity and Born charges with their ground state (20 atoms, 36 k-points, 144-point k-mesh for the field's response in a reduced basis): 4.3 min on 16 vCPUs (Intel Xeon)."]}}